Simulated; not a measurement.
{"formula": "Mg2Rh6C", "space_group": "Fm-3m", "property": "orbital make-up of the electronic states", "method": {"name": "r²SCAN, with Löwdin's projections of the states", "program": "our DFT code", "known_error": "In our tests on 61 crystals, our DFT code and VASP agreed within 0.05 eV on a centre and 1 point on a share nine times in ten, but another choice of orbitals often changes a share by 10 to 60% of itself, and typically moves a centre by 0.1 eV, or by 0.3 for an early metal's d and 0.7 for a metal's p."}, "notes": ["Our DFT code projects the states on free atoms' orbitals, made orthogonal by Löwdin's method, and our own script averages over energy, so counts and shares are approximate.", "A shell's centre is the mean energy of the middle 80% of its filled states, over all its element's atoms, and its marks are the means around their 10% and 90% points. Its count includes its share of the bonds, so a formally empty shell has one too.", "Energies are from the Fermi level, and states are counted down to −12 eV, or −17 for C 2p. A shell may have gaps between its marks, so its centre is a mean and needn't be a level. Weight in a distant band can pull a mark far out, and the centre too.", "Densities of states are of both spins, and are converged to about 5%, except beside narrow peaks and in dips. Those at the Fermi level are averaged over about 0.1 eV, so beside a steep edge they take in its tail.", "The rest of the states lies in shells that aren't named, such as most elements' outer s, or in no orbital, as between the atoms. Most metals' empty p shells aren't projected on, so their neighbours' counts and shares take in part of that weight."], "values": {"filled_shells": {"Rh 4d": {"electrons_per_atom": 8.3, "centre_eV": -2.58, "lower_mark_eV": -4.9, "upper_mark_eV": -0.7}, "C 2p": {"electrons_per_atom": 3.1, "centre_eV": -5.93, "lower_mark_eV": -7.0, "upper_mark_eV": -1.7}}, "states_at_the_fermi_level_per_eV_per_atom": 0.61, "mean_states_per_eV_per_atom_in_ranges_from_the_fermi_level": {"−1.5 to 0 eV": 1.21, "−0.3 to 0 eV": 0.75, "0 to 0.3 eV": 0.61, "0 to 1.5 eV": 0.45}, "shares_at_the_fermi_level_percent": {"Rh 4d": 78, "C 2p": 5, "the rest": 18}, "states_at_the_fermi_level_per_eV_per_atom_of_its_element": {"Rh 4d": 0.71, "C 2p": 0.27}}, "structure": {"cell": {"a": 7.86}, "sites": [["Mg", "8c", 0.25, 0.25, 0.25], ["Rh", "24e", 0.2567, 0, 0], ["C", "4a", 0, 0, 0]], "relaxed_in": "r²SCAN", "starting_structure": "a calculated one from the Alexandria database"}, "ground_state": {"method": "r²SCAN", "program": "our DFT code", "energy_above_hull_meV_per_atom": 0, "magnetic_order": "none"}, "notes_on_the_results": {"notes": ["Within 1.5 eV of the Fermi level the density of states, per eV and atom and averaged over about 0.1 eV, is highest (2.17) at −0.90 eV. It stays above half of that from −1.63 to −0.63 eV, which reaches beyond those 1.5 eV. Within 1.5 eV of the Fermi level it is lowest (0.042) at +1.40 eV."]}, "run_times": {"this_property": ["Our DFT code, r²SCAN single point with density of states (9 atoms, 8×8×8 k-mesh, 15×15×15 k-mesh for the density of states): 24 s on 4 vCPUs (AMD EPYC)."]}}